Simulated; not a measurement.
{"material": "amorphous B₅₈H₂₂Si₂₀ at 1.544 g/cm³", "family": "covalent amorphous films", "design": {"base": "B", "second": "Si", "second_percent": 20, "third": "H", "third_percent": 22, "fourth": null, "fourth_percent": 0, "packing": 70}, "nominal_atomic_percent": {"B": 58.0, "H": 22.0, "Si": 20.0}, "method": "One cell of this glass, which learned potentials quenched from the melt and DFT then relaxed. One cell's values scatter about the glass's. Springs hindered gas molecules from forming while it was hot, and where there is Si they also hinder any O from bonding to C or H. The density is an input. So fast a quench leaves far more dangling bonds than a real film has, and the composition may really crystallise or unmix. VASP then calculated the cells in r²SCAN+rVV10 at one k-point, without spin. A cell counts as relaxed if no force is over 0.15 eV/Å. A learned potential proposes how the ions follow a strain or a field, and directions in which it slides are pinned. That can leave one cell's modulus a fifth too high. The moduli are Voigt's averages, an upper bound. Neighbours are counted within 0.4 Å of the sum of their covalent radii but not across four-membered rings, and their means are over the atoms other than hydrogen. The mean bond length averages each kind of bond's median, and leaves out bonds to hydrogen. The formation energy is from the elements' crystals and molecules, whose runs had their own cutoff and k-meshes, with no correction. The electrons' responses are plain r²SCAN's. The spectrum is of independent electrons on a finer mesh, with the empty bands raised by HSE06's shift. The index is at 633 nm, from ε∞ in a finite field, with that spectrum's dispersion. A defect's absorption can pull a cell's index below √ε∞.", "check_against_measurements": {"summary": "Against measurements on deposited films, at their measured densities, this method's mean error, and its root-mean-square error in a change, were: Young's modulus 15% high and 31% (9 cases, and 4 with no value); index 31% high and 76% (10 cases, and 7 with no value); dielectric constant κ 4% low and 23% (13 cases, and 1 with no value). Over amorphous materials of all sorts, they were 1% high and 2% for 50 bond lengths, and 1% high and 13% for 53 coordination numbers. The index did no better than predicting no change. No formation energy or thermal conductivity was compared.", "properties": {"Young's modulus": {"bar": "missed, with an error in a change of 31%, against a bar of 22% and 143% for predicting no change", "least_change_taken_as_resolved": "37%"}, "dielectric constant κ": {"bar": "missed, with an error in a change of 23%, against a bar of 15% and 40% for predicting no change", "least_change_taken_as_resolved": "27%"}, "mean bond length": {"bar": "missed, with an error in a change of 2.7% among films, against a bar of 2% and 22% for predicting no change", "least_change_taken_as_resolved": "4%"}, "mean coordination number": {"bar": "missed, with an error in a change of 13% (15% among films), against a bar of 10% and 69% for predicting no change", "least_change_taken_as_resolved": "17%"}}, "failed": {"refractive index": "an error in a change of 76%, against a bar of 3.5% and 18% for predicting no change"}}, "atoms_in_the_cell": {"B": 70, "H": 26, "Si": 24}, "density_g_per_cm3": 1.544, "mean_coordination": 5.5, "mean_bond_length_angstrom": 1.893, "formation_energy_ev_per_atom": 0.138, "pressure_gpa": -1.525, "bulk_modulus_gpa": 44.24, "shear_modulus_gpa": 32.079, "failures": [], "structure_from_the_learned_potential": {"cubic_cell_side_angstrom": 11.615, "positions_angstrom": {"B": [[10.928, 11.48, 0.504], [11.04, 7.748, 7.42], [10.839, 3.655, 2.501], [10.661, 10.173, 5.738], [3.292, 9.86, 1.838], [4.639, 11.017, 2.451], [2.72, 3.698, 7.118], [6.317, 1.051, 9.938], [1.132, 8.556, 6.976], [0.649, 2.399, 8.431], [7.675, 2.933, 1.272], [2.085, 2.447, 6.026], [10.025, 7.349, 4.712], [3.163, 4.38, 3.248], [6.388, 3.84, 0.412], [1.265, 8.231, 5.222], [1.834, 3.601, 8.62], [8.02, 1.425, 9.7], [0.719, 1.631, 6.769], [1.353, 0.781, 8.206], [11.083, 4.776, 1.112], [6.745, 3.997, 10.31], [0.956, 3.418, 7.028], [9.446, 7.554, 6.338], [11.267, 8.878, 4.336], [11.518, 10.429, 10.764], [2.659, 4.474, 1.516], [8.287, 3.162, 9.973], [5.944, 0.91, 0.003], [10.152, 10.482, 1.779], [0.774, 6.971, 6.361], [1.918, 5.069, 4.317], [7.541, 0.458, 11.039], [0.118, 7.096, 4.691], [2.667, 2.893, 2.445], [1.452, 9.863, 1.627], [10.761, 6.425, 6.031], [2.315, 0.844, 6.632], [9.493, 8.949, 5.183], [11.611, 3.101, 1.043], [11.231, 8.724, 11.286], [9.784, 9.165, 6.926], [11.418, 9.637, 7.255], [8.047, 3.936, 11.499], [0.727, 6.003, 3.586], [2.173, 1.913, 9.39], [10.377, 8.744, 1.27], [6.034, 2.27, 1.094], [4.06, 3.084, 10.183], [0.487, 8.356, 1.19], [0.201, 11.065, 2.032], [3.595, 2.105, 6.825], [0.76, 2.564, 2.628], [8.577, 2.075, 11.464], [1.218, 9.45, 11.506], [3.388, 2.771, 8.457], [0.174, 4.296, 3.97], [10.053, 10.006, 0.047], [3.148, 0.99, 8.173], [5.568, 2.556, 10.79], [2.682, 10.079, 0.199], [1.068, 4.432, 0.446], [0.729, 9.771, 5.732], [1.007, 11.175, 0.389], [1.714, 2.901, 1.06], [11.431, 9.382, 2.609], [7.458, 1.177, 1.035], [2.388, 5.876, 2.867], [6.804, 2.59, 9.26], [11.005, 5.332, 2.757]], "H": [[3.896, 0.185, 8.601], [3.403, 1.97, 2.523], [2.301, 8.171, 4.634], [1.708, 4.604, 9.221], [5.255, 2.314, 1.98], [11.002, 7.859, 10.503], [10.932, 7.335, 8.531], [4.312, 4.433, 3.562], [3.573, 4.772, 0.825], [5.744, 0.338, 9.188], [6.451, 2.783, 8.141], [3.119, 6.82, 2.841], [1.243, 4.677, 10.922], [4.389, 8.815, 4.321], [4.629, 2.041, 6.249], [8.524, 9.36, 4.618], [3.501, 4.034, 10.586], [4.421, 3.362, 8.879], [8.443, 7.082, 6.77], [5.797, 4.758, 0.886], [2.08, 8.635, 7.7], [8.964, 9.568, 7.694], [4.521, 0.517, 2.87], [3.804, 8.798, 1.596], [6.355, 4.998, 9.791], [9.258, 3.6, 9.342]], "Si": [[10.658, 2.046, 9.424], [10.522, 1.759, 0.056], [9.208, 6.039, 3.271], [8.84, 3.489, 2.896], [2.009, 5.35, 6.28], [10.906, 0.619, 5.465], [9.311, 5.422, 0.42], [2.051, 11.162, 5.108], [2.254, 1.269, 11.482], [0.845, 6.331, 1.56], [8.107, 10.19, 11.343], [9.306, 0.72, 8.228], [6.796, 8.566, 0.724], [11.563, 10.99, 8.772], [8.874, 1.59, 4.286], [8.791, 7.451, 1.349], [6.475, 10.264, 2.258], [10.968, 4.323, 5.928], [8.424, 11.554, 2.524], [4.154, 11.538, 0.477], [0.594, 0.717, 3.5], [1.878, 3.103, 4.247], [3.656, 10.026, 3.862], [9.343, 2.315, 6.404]]}}, "structure_relaxed_by_dft": {"cubic_cell_side_angstrom": 11.615, "positions_angstrom": {"B": [[10.898, 11.472, 0.519], [11.027, 7.772, 7.38], [10.887, 3.639, 2.514], [10.641, 10.145, 5.687], [3.322, 9.882, 1.698], [4.627, 11.001, 2.379], [2.675, 3.701, 7.143], [6.365, 1.124, 9.907], [1.116, 8.573, 6.964], [0.584, 2.387, 8.419], [7.709, 2.895, 1.332], [2.039, 2.454, 6.038], [10.045, 7.319, 4.678], [3.186, 4.356, 3.253], [6.466, 3.876, 0.471], [1.286, 8.236, 5.215], [1.786, 3.572, 8.652], [8.073, 1.462, 9.711], [0.669, 1.628, 6.756], [1.274, 0.752, 8.183], [11.156, 4.766, 1.101], [6.88, 4.069, 10.366], [0.914, 3.405, 7.039], [9.445, 7.528, 6.3], [11.291, 8.88, 4.32], [11.438, 10.432, 10.757], [2.724, 4.383, 1.53], [8.372, 3.175, 10.053], [5.945, 0.969, 11.58], [10.152, 10.482, 1.806], [0.783, 6.98, 6.351], [1.941, 5.057, 4.321], [7.535, 0.484, 11.034], [0.147, 7.111, 4.668], [2.646, 2.838, 2.493], [1.442, 9.851, 1.641], [10.786, 6.424, 6.008], [2.267, 0.842, 6.614], [9.48, 8.905, 5.143], [0.015, 3.071, 1.066], [11.174, 8.729, 11.279], [9.767, 9.132, 6.873], [11.384, 9.634, 7.227], [8.135, 3.935, 11.592], [0.764, 6.021, 3.57], [2.083, 1.862, 9.371], [10.372, 8.737, 1.284], [6.035, 2.301, 1.106], [4.257, 3.274, 10.144], [0.495, 8.343, 1.149], [0.183, 11.072, 2.038], [3.542, 2.092, 6.832], [0.792, 2.536, 2.624], [8.593, 2.071, 11.519], [1.159, 9.453, 11.421], [3.33, 2.732, 8.464], [0.18, 4.333, 3.99], [9.998, 10.006, 0.065], [3.08, 0.956, 8.171], [5.663, 2.653, 10.805], [2.513, 10.232, 0.204], [1.137, 4.404, 0.468], [0.724, 9.776, 5.705], [0.961, 11.186, 0.394], [1.749, 2.85, 1.068], [11.446, 9.367, 2.601], [7.445, 1.166, 1.03], [2.417, 5.846, 2.835], [6.885, 2.675, 9.28], [11.003, 5.332, 2.746]], "H": [[3.84, 0.147, 8.585], [3.349, 1.891, 2.62], [2.354, 8.148, 4.674], [1.644, 4.569, 9.262], [5.224, 2.334, 1.974], [10.936, 7.875, 10.489], [10.921, 7.359, 8.491], [4.335, 4.375, 3.574], [3.654, 4.638, 0.844], [5.786, 0.433, 9.138], [6.567, 2.915, 8.153], [3.169, 6.773, 2.764], [1.342, 4.659, 10.952], [4.368, 8.923, 4.26], [4.598, 2.032, 6.288], [8.48, 9.291, 4.61], [3.616, 4.225, 10.413], [4.494, 3.071, 8.834], [8.424, 7.043, 6.682], [5.918, 4.804, 0.978], [2.067, 8.678, 7.682], [8.925, 9.571, 7.601], [4.347, 0.348, 3.07], [3.83, 8.808, 1.501], [6.562, 5.108, 9.875], [9.379, 3.607, 9.437]], "Si": [[10.603, 2.022, 9.424], [10.523, 1.748, 0.08], [9.172, 5.994, 3.268], [8.867, 3.488, 2.94], [2.039, 5.38, 6.288], [10.825, 0.603, 5.472], [9.363, 5.448, 0.472], [1.986, 11.207, 5.068], [2.227, 1.224, 11.413], [0.861, 6.326, 1.563], [8.048, 10.211, 11.382], [9.256, 0.626, 8.246], [6.735, 8.518, 0.681], [11.465, 10.984, 8.747], [8.78, 1.613, 4.34], [8.78, 7.478, 1.384], [6.504, 10.271, 2.218], [10.948, 4.335, 5.937], [8.408, 11.489, 2.632], [4.218, 0.102, 0.557], [0.531, 0.718, 3.515], [1.858, 3.111, 4.253], [3.555, 10.071, 3.774], [9.332, 2.285, 6.465]]}}, "run_times": ["melt and quenches on learned NEPs in LAMMPS, and an anneal on PET-MAD-S 1.6, 6 runs (117 to 120 atoms): 5,787 to 5,984 s each on 4 vCPUs (AMD EPYC).", "r²SCAN+rVV10 relaxation in VASP, 4 runs (117 to 120 atoms): 943 to 2,222 s each on 16 vCPUs (AMD EPYC).", "r²SCAN response to a field in VASP, 2 runs (118 to 120 atoms): 520 to 814 s each on 16 vCPUs (AMD EPYC, Intel Xeon).", "r²SCAN response to a field in VASP (again, by damped steps, as the Born charges had missed their sum rule), 2 runs (118 to 120 atoms): 1,936 to 5,952 s each on 16 vCPUs (AMD EPYC, Intel Xeon).", "r²SCAN+rVV10 force constants in VASP, 2 runs (118 to 120 atoms): 591 to 721 s each on 16 vCPUs (Intel Xeon).", "r²SCAN+rVV10 elastic constants in VASP, with no result: 1,332 s on 16 vCPUs (AMD EPYC).", "HSE06 levels in VASP, 2 runs (118 to 120 atoms): 74 to 102 s each on 16 vCPUs (AMD EPYC).", "r²SCAN optical spectrum in VASP, 2 runs (118 to 120 atoms): 256 to 321 s each on 16 vCPUs (AMD EPYC, Intel Xeon).", "r²SCAN+rVV10 elastic constants in VASP, 2 runs (120 atoms): 714 to 1,503 s each on 16 vCPUs (AMD EPYC, Intel Xeon)."]}